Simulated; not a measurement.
{"formula": "Na2RuO4", "space_group": "P2_1/c", "property": "Bader charges", "method": {"name": "r²SCAN, with Bader's analysis of the density", "program": "our DFT code", "known_error": "In our tests on over 100 crystals, our DFT code's and VASP's mean charges of an element differed by 0.01 e in the median, and by about 0.3 e at most, in perchlorates, where our DFT code's match a calculation with all the electrons."}, "notes": ["Sites are numbered by element in the order of the structure's list, and are given only where an element's atoms differ by 0.05 e or more.", "A Bader charge is not an oxidation state: in a salt it's usually smaller, and in an alloy it also counts how the atoms share the space.", "Our own script averages the atoms' charges, and gives any maximum of the density on a bond between two like atoms of a non-metal or metalloid to those atoms.", "The remaining notes are on the crystal's structure and ground state.", "r²SCAN can choose the wrong magnetic order, or give one to a crystal that really has none."], "caution": "The crystal's structure or ground state is in some doubt; see the notes after the results.", "structure": {"cell": {"a": 10.635, "b": 7.013, "c": 10.838, "beta": 119.37}, "sites": [["Na", "4e", 0.1489, 0.0823, 0.0795], ["Na", "4e", 0.1946, 0.5431, 0.0897], ["Na", "4e", 0.3125, 0.0153, 0.9132], ["Na", "4e", 0.3441, 0.5011, 0.899], ["Ru", "4e", 0.0003, 0.2432, 0.7514], ["Ru", "4e", 0.4983, 0.7265, 0.7514], ["O", "4e", 0.0176, 0.1448, 0.6115], ["O", "4e", 0.0211, 0.5082, 0.3423], ["O", "4e", 0.1605, 0.1877, 0.407], ["O", "4e", 0.1732, 0.7371, 0.2642], ["O", "4e", 0.3362, 0.2231, 0.7532], ["O", "4e", 0.3345, 0.6388, 0.6126], ["O", "4e", 0.4513, 0.525, 0.1503], ["O", "4e", 0.493, 0.6832, 0.4]], "relaxed_in": "r²SCAN", "starting_structure": "a measured one from the Crystallography Open Database"}, "values": {"mean_charges_e": {"Na": 0.89, "Ru": 2.19, "O": -0.99}, "charges_of_unlike_sites_e": {"O1": -0.92, "O2": -1.1, "O3": -0.98, "O4": -0.98, "O5": -1.01, "O6": -0.94, "O7": -1.1, "O8": -0.92}, "mean_basin_volumes_Å3": {"Na": 8.4, "Ru": 10.6, "O": 15.2}}, "ground_state": {"method": "r²SCAN", "program": "our DFT code", "energy_above_hull_meV_per_atom": 0, "magnetic_order": "antiferromagnetic"}, "notes_on_the_results": {"notes": ["The remaining notes are on the crystal's structure and ground state.", "Learned potentials relaxed some other structures of this formula and put them higher, and DFT didn't calculate them, so one may still be lower.", "Without a U, the gap in r²SCAN of a compound with moments on an open d shell can be several times too narrow.", "The ground state leaves out spin–orbit coupling, which is strong on Ru, and can change or remove the moments, and with them the order and any gap."]}, "run_times": {"this_property": ["Our DFT code, r²SCAN single point with Bader charges (56 atoms, 60 k-points, spin-polarised): 2.8 min on 16 vCPUs (AMD EPYC)."]}}